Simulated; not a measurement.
{"formula": "CH3EuO7S", "space_group": "P4_1", "property": "Mössbauer parameters", "of": {"nucleus": "151Eu"}, "method": {"name": "r²SCAN+rVV10", "program": "dft", "known_error": "In our tests its isomer shifts missed 26 measured ones by 1.3 mm/s on average, of a range of 14."}, "notes": ["The parameters are for atoms at rest. Velocities are for the γ ray of 21.54 keV. The coupling is eQVzz, for the ground level's tabulated quadrupole moment Q of +903 mb (Stone, IAEA, INDC(NDS)-0833, 2021).", "The isomer shift is against EuF₃, from the density at the nucleus by a straight line that is fitted to the measured shifts of 26 sites. It spreads the shifts of Eu(II) about half as widely again as they are measured. For Eu(III) it has held only in oxides and a fluoride. Beside Cl and Br, r²SCAN left that ion partly divalent, and its shift 4 mm/s too low. We haven't compared this nucleus's calculated couplings with measured ones.", "Spin–orbit coupling is left out, which can move the gradients at and beside Eu. In our tests it moved some heavy elements' by next to nothing, and Bi's in Bi₂Se₃ by over half.", "The gradients are those of the magnetic state, whose order, uneven filling of the orbitals or slight distortion can give a site a gradient or an asymmetry that the structure's symmetry forbids.", "The remaining notes are on the crystal's structure and ground state.", "r²SCAN puts Eu's filled 4f levels too high, which narrows the gap of a compound of divalent Eu or closes it, and its volume can be 5% too small. It also binds trivalent Eu too weakly, by about 0.6 eV for each Eu atom beyond its usual error, in our test against measurement.", "Beside the open 4f shell of trivalent Ce, Eu or Yb, the gap in r²SCAN+rVV10 usually opens at the 4f levels, and was 4 to 8 times too narrow in our tests on five oxides.", "r²SCAN+rVV10 can choose the wrong magnetic order, or give one to a crystal that really has none."], "caution": "The crystal's structure or ground state is in some doubt; see the notes after the results.", "values": {"sites": {"Eu": {"isomer_shift_mm_per_s": 0.4, "quadrupole_coupling_mm_per_s": null}}}, "structure": {"cell": {"a": 6.905, "c": 11.47}, "sites": [["Eu", "4a", 0.1213, 0.3785, 0], ["H", "4a", 0.0458, 0.8724, 0.043], ["H", "4a", 0.1789, 0.6074, 0.2224], ["H", "4a", 0.3879, 0.5524, 0.1798], ["C", "4a", 0.1301, 0.8757, 0.9621], ["S", "4a", 0.2251, 0.386, 0.6885], ["O", "4a", 0.037, 0.8223, 0.668], ["O", "4a", 0.0962, 0.385, 0.7905], ["O", "4a", 0.1102, 0.4225, 0.5829], ["O", "4a", 0.1741, 0.7182, 0.9135], ["O", "4a", 0.1986, 0.6798, 0.4229], ["O", "4a", 0.257, 0.5833, 0.1533], ["O", "4a", 0.3748, 0.5403, 0.7019]], "relaxed_in": "r²SCAN+rVV10", "starting_structure": "a measured one from the Crystallography Open Database"}, "ground_state": {"method": "r²SCAN+rVV10", "program": "dft", "energy_above_hull_meV_per_atom": 43, "magnetic_order": "ferromagnetic"}, "notes_on_the_results": {"notes": ["At Eu the calculation gives a quadrupole coupling eQVzz of +12.35 mm/s, from Vzz = +9.83 towards a neighbouring O and η = 0.34, with Vzz in 10²¹ V/m².", "No quadrupole coupling is given as a value, since the f shell isn't half full, and this calculation can't be relied on for which of its orbitals are filled.", "No hyperfine field is given, since in our tests at Eu and Gd its contact part was 3 to 8 times the whole measured field.", "The remaining notes are on the crystal's structure and ground state.", "Its Eu has a moment of about 6 μB, which marks it as trivalent, or nearly so. The real trivalent ion has no moment in its ground state, since its orbital moment, which is left out here, cancels its spin. r²SCAN+rVV10 also puts its one empty majority-spin 4f level at or just above the Fermi level, which closes any real gap or makes it far too narrow."]}, "run_times": {"this_property": ["r²SCAN+rVV10 single point with electric field gradients (52 atoms, 96 k-points, spin-polarised): 2.3 min on 16 vCPUs (AMD EPYC)."]}}